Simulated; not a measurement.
{"formula": "B6P", "space_group": "R-3m", "property": "band gap's change with temperature", "method": {"name": "the non-adiabatic theory of Allen, Heine and Cardona, with r²SCAN's electrons and harmonic phonons from displaced atoms in a supercell, and a learned potential's thermal expansion", "program": "VASP 6.6.1, with our DFT code for the Born charges, the electronic permittivity and the expansion's effect on the gap; UPET 0.3.1 for the learned potentials; phonopy 4.13.0 to test the phonons; and our own scripts for the force constants, the longest polar waves, Fröhlich's estimate and the expansion", "known_error": "In our tests on tetrahedral group IV, III–V and II–VI semiconductors, 12 slopes near 300 K were typically 12% off measurement, mostly too gentle, and 15 zero-point shifts 40% off (most against the values in Miglio et al., arXiv:2011.12765), mostly too large in size, but other crystals may err far more: in LiH the method missed nearly all of the gap's measured fall from 0 to 300 K."}, "notes": ["Each shift, and each change of the cell, is from the static crystal, whose atoms are at rest. A band edge's shift is positive upward in energy. The edges' wave vectors are the ground state's, and a real or warm crystal may order its valleys otherwise. Excitons, spin–orbit coupling and the phonons' anharmonicity are left out.", "The thermal expansion is by the quasi-harmonic approximation to first order, in the learned potential PET-OMAD, on a structure that the potential relaxed and DFT didn't. Its strains are put on the cell that is given, and DFT gives their effect on the gap.", "Such potentials' expansions are typically 10 to 20% off measurement, and sometimes far more, and they often err on which axis expands more.", "The phonons were calculated in one supercell, of 126 atoms and with one wave vector for its electrons, and interpolated to a mesh of 16×16×16, with a correction for longer polar waves.", "Fröhlich's binding, αħω, is what the field of the polar phonons alone would give a carrier at its band edge, and is only for comparison. Its mass is the square of the mean of √m over directions and over the edge's bands, a polar phonon's energy from the edge.", "A band edge's k is in the reciprocal vectors of the cell that is given.", "The gap at 300 K is the ground state's gap plus the shift, so it has that gap's error.", "The remaining notes are on the crystal's structure and ground state.", "The gap in r²SCAN is typically 20 to 30% too narrow, by our tests."], "caution": "Some of these results are doubtful; see the notes after them.", "values": {"slope_at_300_K_meV_per_K": -0.2, "zero_point_shift_meV": -174, "shift_at_300_K_meV": -198, "change_from_0_to_300_K_meV": -24, "band_gap_at_300_K_in_r²SCAN_eV": 2.48, "by_vibrations_at_a_fixed_lattice": {"slope_at_300_K_meV_per_K": -0.19, "zero_point_shift_meV": -156, "shift_at_300_K_meV": -178}, "by_thermal_expansion": {"slope_at_300_K_meV_per_K": -0.02, "zero_point_shift_meV": -18, "shift_at_300_K_meV": -20}, "valence_edge_at_a_fixed_lattice": {"at": "the zone-boundary point k = (0, 0, 1.5)", "slope_at_300_K_meV_per_K": 0.09, "zero_point_shift_meV": 79, "shift_at_300_K_meV": 89}, "conduction_edge_at_a_fixed_lattice": {"at": "the zone-boundary point k = (0.5, 0, 0.5)", "slope_at_300_K_meV_per_K": -0.1, "zero_point_shift_meV": -77, "shift_at_300_K_meV": -89}, "frohlich_coupling": {"hole": 0.054, "electron": 0.046}, "frohlich_binding_meV": {"hole": 3, "electron": 3}, "frohlich_mass_m_e": {"hole": 0.63, "electron": 0.42}, "mean_electronic_permittivity": 7.3, "mean_static_permittivity": 7.6, "mean_polar_phonon_meV": 63, "mean_phonon_meV": 85, "rms_displacement_along_one_axis_pm": {"B": {"0 K": 5.0, "300 K": 5.6}, "P": {"0 K": 3.8, "300 K": 4.9}}, "volume_change_in_a_learned_potential_percent": {"0 K": 1.31, "300 K": 1.42}, "axes_change_at_300_K_in_a_learned_potential_percent": {"a": 0.45, "c": 0.51}}, "measured": ["The measured band gap is 3.35 eV, at an unstated temperature, taken here to be of the form with space group R-3m (quoted by Frye et al., Journal of Vacuum Science & Technology A, 2015).", "A measured gap includes the effects of vibrations and of spin–orbit coupling, which usually narrow it, and an optical one is lower again by the exciton's binding. Where the gap is indirect, a value that isn't said to be direct or indirect may be the lowest direct gap.", "Measured: band gap 3.4 eV (rhombohedral, 298 K, indirect).", "Measured: band gap 3.3 eV (300 K, indirect)."], "structure": {"cell": {"a": 5.98, "c": 11.829}, "sites": [["B", "18h", 0.1046, 0.8954, 0.3826], ["B", "18h", 0.1555, 0.8445, 0.5284], ["P", "6c", 0, 0, 0.0949]], "relaxed_in": "r²SCAN", "starting_structure": "a calculated one from the Materials Project"}, "ground_state": {"method": "r²SCAN", "program": "our DFT code", "energy_above_hull_meV_per_atom": 0, "band_gap_eV": 2.67, "magnetic_order": "none"}, "notes_on_the_results": {"notes": ["A second learned potential, PET-MAD, gives its own expansion, likewise of a structure that it relaxed, which moves the gap by −9 meV at 0 K and −9 meV at 300 K, with a slope of −0.007 meV/K.", "Halving that mesh moves the shifts at 0 and 300 K by 2 and 1 meV, and the slope by 0.01 meV/K.", "Another valley lies close to the valence edge, and may shift differently.", "In VASP's runs for the vibrations, the gap between the wave vectors of the ground state's edges is 2.68 eV before any shift."]}, "run_times": {"this_property": ["Our DFT code, r²SCAN single point, 8 runs (14 atoms): from 4 s (5×5×5 k-mesh) to 4 s (7×7×7 k-mesh) on 4 vCPUs (AMD EPYC), summing to 32 s.", "Our DFT code, r²SCAN DFPT permittivity and Born charges with their ground state (14 atoms, 5×5×5 k-mesh, further k-points of its own for the field's response): 12 s on 16 vCPUs (Intel Xeon).", "The learned potential PET-OMAD, relaxation, and quasi-harmonic phonons in supercells (14-atom unit cell): 1.9 min on 4 vCPUs (AMD EPYC).", "Our DFT code, r²SCAN single point with band energies, 9 runs (14 atoms, 80 k-points): from 3 s (bands at 44 k-points) to 6 s (bands at 1 k-point) on 4 vCPUs (AMD EPYC), summing to 37 s.", "The learned potential PET-MAD, relaxation, and quasi-harmonic phonons in supercells (14-atom unit cell): 2.4 min on 4 vCPUs (AMD EPYC)."]}}